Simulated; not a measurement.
{"material": "amorphous Hf₀.₆Sc₀.₄O₁.₈ on monolayer MoTe₂", "family": "amorphous insulators on monolayer channels", "design": {"channel": "MoTe2", "host": "Hf", "guest": "Sc", "share": 0.4, "nitrogen": 0}, "what": "one cell of amorphous Hf₀.₆Sc₀.₄O₁.₈", "formula": "Hf21Sc14O63", "method": "Quenched from the melt with the learned potential PET-MAD, which also gave the vibrations, and relaxed with its cell in r²SCAN (our DFT code). The gap with vibrations is from one snapshot, so its difference from the gap at rest is noisy. A gap is at Γ. It passes over one filled level for every 20 anions, and up to as many empty ones that are spread over fewer than ten atoms. The optical permittivity is from r²SCAN in VASP.", "check_against_measurements": {"summary": "This method failed its check, against 20 barriers for holes by photoemission on MoS₂ and WS₂ of one or more layers. A change of insulator was 1.31 eV off (root mean square), where 0.5 was allowed and predicting no change gives 1.28. The values were 1.0 eV off, and the worst, one each of TiO₂ and ZnO, 2.5 eV. Three changes of channel on silica were 0.95 eV off, against 0.57. Six conduction edges by internal photoemission were from 0.4 eV too low to 1.4 eV too high. These figures are from before hydrogen was tethered to the anions in the melt. The channel's gap, which the barrier for electrons subtracts, is unchecked, as are the density, the permittivity and the bonds.", "properties": {}}, "caveats": ["By our own rule, a cell is partly crystallised if its cations' strongest Bragg peak is over half a perfect crystal's. Glassy ones have 0.15 to 0.4 of it, and some lie between.", "The hybrid's gaps of these glasses can miss those of real films by about 2 eV either way. Silica's is 9.9 eV against a measured 8.9 (Afanas'ev and Stesmans, 2000)."], "quench_ps": 14.4, "partly_crystallised": false, "density_g_cm3": 7.132, "optical_permittivity_zz": 4.171, "gap_ev": {"r2scan": 4.487, "hse06": 5.639, "dielectric_dependent_pbe0": 6.298, "dielectric_dependent_pbe0_with_vibrations": 6.001}, "cations": {"Hf": {"anions_around": 6.143, "median_bond_angstrom": 2.092}, "Sc": {"anions_around": 6.0, "median_bond_angstrom": 2.116}}, "largest_force_left_ev_angstrom": 0.021, "structure_from_learned_potential": {"lattice_angstrom": [[10.79, 0.0, 0.0], [0.0, 10.79, 0.0], [0.0, 0.0, 10.79]], "sites_fractional": [["O", 0.0832, 0.1289, 0.9461], ["Hf", 0.3942, 0.8669, 0.2491], ["Hf", 0.4205, 0.3486, 0.8135], ["O", 0.5394, 0.3907, 0.9728], ["Hf", 0.8499, 0.8791, 0.4886], ["Hf", 0.614, 0.6493, 0.1764], ["O", 0.053, 0.4088, 0.8871], ["O", 0.8039, 0.3052, 0.3489], ["Sc", 0.6305, 0.3866, 0.5733], ["O", 0.2225, 0.61, 0.9631], ["O", 0.4041, 0.0226, 0.127], ["O", 0.4593, 0.5417, 0.8033], ["O", 0.4805, 0.5212, 0.505], ["O", 0.508, 0.8773, 0.8741], ["Sc", 0.3874, 0.7175, 0.9244], ["Sc", 0.6346, 0.544, 0.8703], ["O", 0.3027, 0.0436, 0.7735], ["O", 0.7117, 0.7049, 0.8104], ["O", 0.5121, 0.7443, 0.6249], ["Hf", 0.6157, 0.0571, 0.4408], ["O", 0.6639, 0.8638, 0.4606], ["Hf", 0.3604, 0.0616, 0.5969], ["O", 0.7921, 0.4288, 0.8876], ["O", 0.9233, 0.051, 0.1249], ["O", 0.7233, 0.3013, 0.1082], ["O", 0.3675, 0.2484, 0.6572], ["O", 0.244, 0.6303, 0.5264], ["O", 0.8051, 0.8656, 0.6675], ["O", 0.0005, 0.1604, 0.3286], ["Hf", 0.1888, 0.6831, 0.1303], ["O", 0.208, 0.2656, 0.183], ["Hf", 0.3187, 0.1439, 0.2751], ["O", 0.7161, 0.0802, 0.9991], ["Hf", 0.4045, 0.0135, 0.9362], ["O", 0.2173, 0.9836, 0.2567], ["O", 0.0382, 0.5668, 0.1508], ["O", 0.5392, 0.0202, 0.6178], ["Sc", 0.1051, 0.4208, 0.2622], ["Hf", 0.0329, 0.9723, 0.2635], ["O", 0.0467, 0.2535, 0.6053], ["O", 0.0017, 0.9362, 0.8179], ["Sc", 0.8675, 0.2213, 0.1959], ["Hf", 0.1326, 0.2857, 0.0053], ["O", 0.9656, 0.5039, 0.3588], ["Sc", 0.4089, 0.4023, 0.1121], ["Sc", 0.6149, 0.8569, 0.7217], ["O", 0.7954, 0.6152, 0.1143], ["Hf", 0.6037, 0.6775, 0.474], ["O", 0.266, 0.88, 0.9422], ["O", 0.8303, 0.8764, 0.9755], ["Sc", 0.8925, 0.5332, 0.5257], ["Sc", 0.9155, 0.4997, 0.0123], ["O", 0.2433, 0.7476, 0.3243], ["O", 0.2573, 0.4506, 0.712], ["O", 0.4998, 0.1733, 0.8866], ["O", 0.8505, 0.8738, 0.2828], ["Sc", 0.338, 0.574, 0.3732], ["Hf", 0.1381, 0.7791, 0.51], ["O", 0.8413, 0.1948, 0.8324], ["Sc", 0.1841, 0.8911, 0.7789], ["O", 0.2767, 0.714, 0.7639], ["O", 0.5874, 0.2429, 0.4554], ["Sc", 0.3818, 0.6094, 0.6513], ["O", 0.0445, 0.7968, 0.1834], ["Hf", 0.1279, 0.5849, 0.7913], ["O", 0.3046, 0.3344, 0.9602], ["Hf", 0.905, 0.2156, 0.4797], ["Hf", 0.2144, 0.3239, 0.5701], ["O", 0.5922, 0.8439, 0.1749], ["Hf", 0.9128, 0.0516, 0.9299], ["Hf", 0.6732, 0.2539, 0.9302], ["Hf", 0.7352, 0.9543, 0.1391], ["O", 0.0294, 0.9352, 0.4475], ["O", 0.9858, 0.341, 0.1161], ["O", 0.8028, 0.0669, 0.5047], ["O", 0.821, 0.3485, 0.5896], ["Hf", 0.9109, 0.6682, 0.2608], ["O", 0.3634, 0.7511, 0.1116], ["O", 0.7138, 0.5605, 0.57], ["Sc", 0.6253, 0.3113, 0.2708], ["O", 0.5438, 0.4816, 0.2295], ["O", 0.6042, 0.3511, 0.7477], ["O", 0.5476, 0.636, 0.0069], ["O", 0.219, 0.4155, 0.4142], ["Hf", 0.8838, 0.7809, 0.8231], ["O", 0.7336, 0.6484, 0.3369], ["O", 0.9495, 0.7145, 0.4605], ["O", 0.4551, 0.2572, 0.2172], ["O", 0.2456, 0.9096, 0.5836], ["O", 0.2705, 0.1693, 0.4598], ["O", 0.9772, 0.6402, 0.8988], ["O", 0.44, 0.0101, 0.3819], ["Sc", 0.9209, 0.3507, 0.7546], ["O", 0.6902, 0.0889, 0.2643], ["O", 0.0013, 0.5042, 0.6679], ["O", 0.2697, 0.5196, 0.202], ["O", 0.061, 0.7479, 0.6873], ["O", 0.4823, 0.7047, 0.3307]]}, "structure_after_r2scan": {"lattice_angstrom": [[10.737, 0.054, 0.134], [0.054, 10.771, 0.048], [0.134, 0.048, 10.844]], "sites_fractional": [["O", 0.0854, 0.1299, 0.9461], ["Hf", 0.3919, 0.867, 0.2469], ["Hf", 0.4206, 0.3468, 0.8127], ["O", 0.5373, 0.3896, 0.9723], ["Hf", 0.85, 0.8805, 0.4916], ["Hf", 0.6113, 0.6499, 0.1738], ["O", 0.0522, 0.4082, 0.8873], ["O", 0.8011, 0.3055, 0.3507], ["Sc", 0.633, 0.3865, 0.5713], ["O", 0.2238, 0.6082, 0.9629], ["O", 0.4023, 0.0231, 0.1236], ["O", 0.4578, 0.5421, 0.8053], ["O", 0.4823, 0.519, 0.5043], ["O", 0.5076, 0.8756, 0.8718], ["Sc", 0.3901, 0.7138, 0.923], ["Sc", 0.6355, 0.5428, 0.8638], ["O", 0.3022, 0.04, 0.7742], ["O", 0.7152, 0.7046, 0.8065], ["O", 0.5119, 0.7423, 0.6265], ["Hf", 0.6151, 0.0584, 0.4385], ["O", 0.6655, 0.8623, 0.4651], ["Hf", 0.3582, 0.0609, 0.5974], ["O", 0.7925, 0.4289, 0.8879], ["O", 0.9258, 0.0497, 0.1249], ["O", 0.7235, 0.307, 0.1096], ["O", 0.3652, 0.2457, 0.66], ["O", 0.2463, 0.6301, 0.5283], ["O", 0.8067, 0.8733, 0.6706], ["O", 0.0011, 0.1612, 0.3257], ["Hf", 0.1894, 0.6824, 0.1277], ["O", 0.2117, 0.2679, 0.1816], ["Hf", 0.3194, 0.1438, 0.2758], ["O", 0.7188, 0.084, 0.0057], ["Hf", 0.4022, 0.0113, 0.9345], ["O", 0.218, 0.9842, 0.2578], ["O", 0.037, 0.567, 0.1502], ["O", 0.5369, 0.0187, 0.6151], ["Sc", 0.1048, 0.4211, 0.2624], ["Hf", 0.0333, 0.9714, 0.263], ["O", 0.048, 0.2525, 0.6026], ["O", 0.0028, 0.9378, 0.8169], ["Sc", 0.8634, 0.2193, 0.1975], ["Hf", 0.1313, 0.2858, 0.0062], ["O", 0.9642, 0.504, 0.3603], ["Sc", 0.4042, 0.3992, 0.1118], ["Sc", 0.6152, 0.8569, 0.7167], ["O", 0.7961, 0.6189, 0.1154], ["Hf", 0.6021, 0.678, 0.4721], ["O", 0.264, 0.8763, 0.945], ["O", 0.8303, 0.8775, 0.976], ["Sc", 0.8944, 0.535, 0.5294], ["Sc", 0.9128, 0.4989, 0.0154], ["O", 0.24, 0.7473, 0.3262], ["O", 0.2588, 0.4502, 0.7122], ["O", 0.5003, 0.1715, 0.8865], ["O", 0.8503, 0.8734, 0.285], ["Sc", 0.3384, 0.5729, 0.3723], ["Hf", 0.1395, 0.7793, 0.5091], ["O", 0.8419, 0.1946, 0.8327], ["Sc", 0.185, 0.8885, 0.7796], ["O", 0.2766, 0.7138, 0.7647], ["O", 0.5842, 0.2427, 0.4556], ["Sc", 0.3824, 0.6078, 0.6516], ["O", 0.0458, 0.7975, 0.1831], ["Hf", 0.1273, 0.5837, 0.7924], ["O", 0.3034, 0.3351, 0.9595], ["Hf", 0.9061, 0.2165, 0.4782], ["Hf", 0.2153, 0.3255, 0.5709], ["O", 0.5921, 0.8445, 0.1739], ["Hf", 0.9151, 0.0527, 0.9306], ["Hf", 0.6723, 0.2541, 0.9333], ["Hf", 0.7377, 0.9526, 0.1408], ["O", 0.0299, 0.9353, 0.4464], ["O", 0.9849, 0.3414, 0.1184], ["O", 0.8024, 0.0687, 0.5013], ["O", 0.8238, 0.3505, 0.5898], ["Hf", 0.9094, 0.6689, 0.2617], ["O", 0.367, 0.7473, 0.1124], ["O", 0.7133, 0.5624, 0.5696], ["Sc", 0.622, 0.3163, 0.2716], ["O", 0.5343, 0.4839, 0.2282], ["O", 0.6059, 0.3529, 0.7464], ["O", 0.5539, 0.6365, 0.0033], ["O", 0.2178, 0.4161, 0.4144], ["Hf", 0.8845, 0.7825, 0.8231], ["O", 0.7303, 0.6465, 0.3338], ["O", 0.9484, 0.7146, 0.4629], ["O", 0.4573, 0.2551, 0.2168], ["O", 0.2441, 0.9093, 0.5833], ["O", 0.2737, 0.1713, 0.4604], ["O", 0.9758, 0.6403, 0.901], ["O", 0.4427, 0.0087, 0.3766], ["Sc", 0.9215, 0.3506, 0.7554], ["O", 0.694, 0.09, 0.2637], ["O", 0.0042, 0.5033, 0.669], ["O", 0.2684, 0.5205, 0.2028], ["O", 0.0594, 0.7463, 0.6888], ["O", 0.4805, 0.7068, 0.3324]]}, "run_times": ["r²SCAN and HSE06 on the channel in our DFT code, 2 runs (3 to 12 atoms): 17 to 235 s each on 16 vCPUs (AMD EPYC, Intel Xeon).", "melt, quench and vibrations of the glass with PET-MAD, 6 runs (98 atoms): 1,134 to 1,281 s each on 4 vCPUs (Intel Xeon).", "r²SCAN relaxation of the glass in our DFT code, 6 runs (98 atoms): 154 to 332 s each on 16 vCPUs (AMD EPYC, Intel Xeon).", "levels of the glass in our DFT code, once with HSE06 and twice with dielectric-dependent PBE0, 6 runs (98 atoms): 350 to 711 s each on 16 vCPUs (AMD EPYC, Intel Xeon).", "melt and quench of the film with PET-MAD, 16 runs (152 atoms): 2,460 to 2,853 s each on 4 vCPUs (AMD EPYC).", "relaxation of the sheet on the film with PET-MAD and D3, 16 runs (188 atoms): 469 to 1,089 s each on 4 vCPUs (AMD EPYC).", "r²SCAN+rVV10 relaxation of the stack in our DFT code, 16 runs (188 atoms): 131 to 362 s each on 16 vCPUs (AMD EPYC, Intel Xeon)."]}